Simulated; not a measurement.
{"formula": "CdV2O6", "space_group": "C2/m", "property": "point defect", "of": {"defect": "V on Cd's site"}, "method": {"name": "DD-RSH-CAM supercell at one k-point, with the atoms held where r²SCAN left them after a search in PBEsol, and corrected for its size", "program": "VASP 6.6.1, with our DFT code for the band gap and the permittivities, and pydefect 0.10.1 for the correction"}, "notes": ["Charges from +3 to −1 were calculated, in a supercell of 72 atoms whose images lie 9.9 Å apart. There, at one mean-value k-point, away from Γ, VASP relaxed 26 defect structures with PBEsol, and then, with r²SCAN, the best at each charge that the defect held. A relaxation stops, often at its first step in the second functional, once it is predicted to gain under 4 meV more in the first or 8 meV in the second, and that gain is counted. One that runs out of steps may have up to 50 meV left. The size correction (after Kumagai and Oba) uses a static permittivity of 9 to 27 by axis.", "VASP then ran DD-RSH-CAM on five of the defect's structures and on the perfect cell, with the atoms held. Those are the states that were stable in r²SCAN or might become so, with any other spin that lay lowest in PBEsol but that neither of the two could hold, and the hybrid hasn't tested any other charge. The valence-band top is the perfect cell's highest level, moved by r²SCAN's step from its k-point to the true top, and the gap of 4.7 eV is DD-RSH-CAM's by our DFT code. DD-RSH-CAM's share of exact exchange falls from 100% at short range to 19% at long range, which is the inverse of the crystal's electronic permittivity, and is half way between at 0.3 Å. Where a band edge is made of d levels whose shell isn't full, DD-RSH-CAM's gap can be far too wide: by 1 to 3 eV in the monoxides from MnO to NiO (Liu et al., 2020, J. Phys.: Condens. Matter 32, 015502). In our tests it is 0.7 eV too wide in TiO₂, whose shell is empty, and in LiCoO₂, whose cobalt has no moment, it is 6.5 eV where HSE06 gives 4.2.", "Where V has a partly filled d or f shell, its levels are less sure, since its structures and spins come from semilocal functionals, and a hybrid too can misplace such a shell.", "Only the nearest neighbours are listed, so longer bonds may be left out.", "The remaining notes are on the crystal's structure and ground state.", "In our tests on thirteen oxides of pentavalent V, the gap in r²SCAN was from 13% narrower than the measured one to 30% wider, and more often wider."], "caution": "Some of these results are doubtful; see the notes after them.", "values": {"host_band_gap_eV": 4.69, "stable_charges": [3, 2, 1, 0], "transition_levels": [{"charges": "+3/+2", "above_valence_band_eV": 1.4, "below_conduction_band_eV": 3.28}, {"charges": "+2/+1", "above_valence_band_eV": 1.41, "below_conduction_band_eV": 3.28}, {"charges": "+1/0", "above_valence_band_eV": 3.07, "below_conduction_band_eV": 1.62}]}, "structure": {"cell": {"a": 9.403, "b": 3.538, "c": 6.979, "beta": 112.48}, "sites": [["Cd", "2a", 0, 0, 0], ["V", "4i", 0.1863, 0, 0.6398], ["O", "4i", 0.0298, 0, 0.6976], ["O", "4i", 0.3051, 0, 0.4361], ["O", "4i", 0.3338, 0, 0.8706]], "relaxed_in": "r²SCAN", "starting_structure": "a measured one from the Crystallography Open Database"}, "ground_state": {"method": "r²SCAN", "program": "our DFT code", "energy_above_hull_meV_per_atom": 0, "magnetic_order": "none"}, "notes_on_the_results": {"notes": ["As the Fermi level rises through the gap, the defect's charge goes from +3 to +2, then +1, then 0. (+3/+2) lies 1.40 eV above the valence-band top and 3.28 eV below the conduction-band bottom. (+2/+1) lies 1.41 eV above the valence-band top and 3.28 eV below the conduction-band bottom. (+1/0) lies 3.07 eV above the valence-band top and 1.62 eV below the conduction-band bottom. No negative state was found to be stable in the gap.", "Counting from the valence-band top, the study from r²SCAN's energies, in HSE06's gap of 3.7 eV, has (+3/+1) at 1.87 eV; (+1/0) at 2.67 eV. That puts (+3/+1) 1.82 eV and (+1/0) 1.02 eV below HSE06's conduction-band bottom.", "At a charge of +3, it has 6 O at 1.69 to 2.42 Å, where Cd had 6 O at 2.23 to 2.30 Å, and lies 0.3 Å off the site. At a charge of +2, with one unpaired electron and 79% of the atoms' spin on one V, it has 6 O at 1.64 to 2.42 Å, where Cd had 6 O at 2.23 to 2.30 Å, and lies 0.3 Å off the site. At a charge of +1, with two unpaired electrons and 84% of the atoms' spin on one V, it has 6 O at 1.93 to 2.06 Å, where Cd had 6 O at 2.23 to 2.30 Å. At a charge of 0, with three unpaired electrons and 85% of the atoms' spin on two V, it has 6 O at 1.98 to 2.07 Å, where Cd had 6 O at 2.23 to 2.30 Å.", "At a charge of 0, DD-RSH-CAM leaves a force of 5.2 eV/Å, net of any in the perfect cell, on an atom, so that state might gain up to some tenths of an eV by relaxing.", "The charge +2 is stable by only 0.01 eV, which is within this method's error, so it may not be stable at all.", "Another form of this crystal is 1 meV per atom lower, so this one may be unstable to a distortion that this supercell can't hold."], "on_the_method": {"known_error": "This sort of defect wasn't checked systematically, but donors' levels deeper than 0.1 eV were 0.4 eV from measured ones on average, and anion vacancies' 0.2 eV."}}, "run_times": {"this_property": ["Our DFT code, r²SCAN DFPT permittivity and Born charges with their ground state (9 atoms, 144 k-points, further k-points of its own for the field's response): 10 s on 16 vCPUs (AMD EPYC).", "Our DFT code, RPA@r²SCAN dielectric matrix at one q-point with its ground state (9 atoms, 9 k-points, 963 empty bands, 150 eV screening cutoff): 12 s on 16 vCPUs (Intel Xeon).", "Our DFT code, DD-RSH-CAM single point (9 atoms, 100 k-points): 43 s on 16 vCPUs (AMD EPYC).", "Our DFT code, DD-RSH-CAM's screened stand-in single point with band energies (9 atoms, 100 k-points, bands at 6 k-points): 46 s on 16 vCPUs (AMD EPYC).", "Our DFT code, r²SCAN single point (9 atoms, 100 k-points): 6 s on 4 vCPUs (Intel Xeon 6975P-C).", "Our DFT code, HSE06 single point with band energies (9 atoms, 100 k-points, bands at 6 k-points): 36 s on 16 vCPUs (AMD EPYC).", "Our DFT code, r²SCAN single point with band energies (9 atoms, 225 k-points, bands at 4 k-points): 15 s on 4 vCPUs (Intel Xeon Platinum 8259CL).", "Our DFT code, r²SCAN DFPT Γ-point phonons, permittivity and Born charges with their ground state (9 atoms, 144 k-points, further k-points of its own for the field's response): 14 s on 16 vCPUs (AMD EPYC).", "pydefect, finite-size charge corrections, 38 runs: 2 to 6 s each on 4 vCPUs, summing to 1.7 min.", "Its runs, timed or not, include those on the perfect crystal, and the semilocal search for the defect's structures."]}}